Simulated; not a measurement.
{"formula": "Mg3SeS2", "space_group": "Immm", "property": "point defect", "of": {"defect": "Se on S's site"}, "method": {"name": "r²SCAN supercell at one k-point, searched from several starting structures in PBEsol, corrected for its size, and set against HSE06's band edges", "program": "VASP 6.6.1, with our DFT code for the band edges and the permittivity, and pydefect 0.10.1 for the correction", "known_error": "This sort of defect wasn't checked systematically, but donors' levels deeper than 0.1 eV were 0.4 eV from measured ones on average, and anion vacancies' 0.6 eV; formation energies were 0.5 eV off for Schottky and Frenkel pairs, nearly all in halides, and a like calculation of neutral oxygen vacancies was 0.8 eV off."}, "notes": ["Charges from +2 to −2 were calculated, in a supercell of 54 atoms whose images lie 11.2 Å apart. There, at one mean-value k-point, away from Γ, VASP relaxed 15 defect structures with PBEsol, and then, with r²SCAN, the best at each charge that the defect held. A relaxation stops, often at its first step in the second functional, once it is predicted to gain under 4 meV more in the first or 8 meV in the second, and that gain is counted. One that runs out of steps may have up to 50 meV left. The size correction (after Kumagai and Oba) uses a static permittivity of 15.5 to 17.0 by axis.", "Aligned by the mean electrostatic potential, HSE06's valence-band top lies 0.37 eV below r²SCAN's, and its conduction-band bottom 0.08 eV below r²SCAN's, whose gap is 2.93 eV with the supercell's settings. Unless it is said below, a deep level stays put while those edges move, so its depth changes by that edge's shift.", "The remaining notes are on the crystal's structure and ground state.", "The gap in r²SCAN is typically 20 to 30% too narrow, by our tests."], "caution": "Some of these results are doubtful; see the notes after them.", "values": {"host_band_gap_eV": 3.22, "stable_charges": [0], "transition_levels": [], "formation_energy_with_fermi_level_at_valence_band_top_eV": {"+1": 0.24, "0": 0.04}, "formation_energy_with_fermi_level_in_mid_gap_eV": 0.04, "growth_for_these_energies": {"favours_the_defect": "most", "chemical_potentials_from_elements_at_0_K_eV": {"Se": -2.95, "S": -3.35}, "in_equilibrium_with": ["the phases into which the crystal would decompose, in its place", "solid MgS from the Materials Project", "solid MgSe from the Materials Project"]}}, "structure": {"cell": {"a": 3.74, "b": 5.302, "c": 11.236}, "sites": [["Mg", "2a", 0, 0, 0], ["Mg", "4i", 0, 0, 0.3254], ["Se", "2d", 0.5, 0, 0.5], ["S", "4j", 0.5, 0, 0.1665]], "relaxed_in": "r²SCAN", "starting_structure": "a calculated one from the Alexandria database"}, "ground_state": {"method": "r²SCAN", "program": "our DFT code", "energy_above_hull_meV_per_atom": 15, "magnetic_order": "none"}, "notes_on_the_results": {"notes": ["The defect is neutral at every Fermi level, with no level in the gap. No positive state was found to be stable in the gap (though the crossing (+1/0) lies only 0.20 eV inside the valence band).", "At a charge of 0, it has 6 Mg at 2.65 to 2.71 Å, where S had 6 Mg at 2.59 to 2.65 Å.", "These energies put the crystal 15 meV per atom above its competing phases of other formulas, which is within the functional's error, so it is taken as level with them, which narrows the chemical potentials' range or fixes them.", "At a charge of +1, where it isn't stable, the last carriers may be the band's own, which only so small a cell holds near the defect. An electron that might trap itself beside it wasn't sought. Only the nearest neighbours are listed, so longer bonds may be left out. HSE06 often makes so wide a gap too narrow, by a few tenths of an eV or, in the widest, by over 2 eV, so levels may lie further from one edge or both than is given, and one just inside the true gap may be missed. The edges' error also passes into the formation energies of charged states, and of those with a shallow or localised carrier."]}, "run_times": {"this_property": ["Our DFT code, r²SCAN single point (6 atoms, 72 k-points): 7 s on 4 vCPUs (AMD EPYC).", "Our DFT code, HSE06 single point with band energies (6 atoms, 72 k-points, bands at 1 k-point): 22 s on 16 vCPUs (AMD EPYC).", "Our DFT code, r²SCAN single point with band energies (6 atoms, 243 k-points, bands at 4 k-points): 10 s on 4 vCPUs (AMD EPYC).", "Our DFT code, r²SCAN DFPT Γ-point phonons, permittivity and Born charges with their ground state (6 atoms, 135 k-points, further k-points of its own for the field's response): 13 s on 16 vCPUs (AMD EPYC).", "pydefect, finite-size charge corrections, 18 runs: 2 to 3 s each on 4 vCPUs, summing to 41 s.", "Its runs, timed or not, include those on the perfect crystal, and any on an element, but not those behind its hull of competing phases."]}}